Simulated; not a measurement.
{"formula": "Li4NiRuO6", "space_group": "C2", "property": "effective masses", "method": {"name": "r²SCAN+U without spin–orbit coupling or phonons, as the bare bands' conductivity masses, averaged over each edge's carriers at 300 K", "program": "The DFT code and BoltzTraP2 26.3.1"}, "notes": ["A carrier's mass is the harmonic mean over directions.", "The distance to the next band is the least at one k-point, among the states within 0.1 eV of the edge.", "The moments are held in their order, which a real crystal may have lost at 300 K. Another order, even of nearly the same energy, can halve or double a heavy mass.", "Values are capped at 50 mₑ. A heavier mass is only rough, and the interpolation's noise can make it far too light.", "These masses can depend strongly on the U, and with the same U two codes differed by a quarter in one of our tests. Real carriers in such a crystal may hop as small polarons, which are left out.", "The remaining notes are on the crystal's structure and ground state.", "r²SCAN+U can choose the wrong magnetic order, or give one to a crystal that really has none."], "caution": "Some of these results are doubtful; see the notes after them.", "values": {"electron_mass_mₑ": 8.9, "electron_masses_by_direction_mₑ": {"at 9° from the normal to the ab plane": 5.2, "along b": 7.3, "at 9° from a": "over 50"}, "electron_density_of_states_mass_mₑ": 13, "effective_density_of_conduction_states_at_300_K_per_cm3": 1.2e+21, "distance_to_the_next_conduction_band_of_its_spin_eV": 0.45, "hole_mass_mₑ": 6.3, "hole_masses_by_direction_mₑ": {"along b": 4.6, "at 18° from the normal to the bc plane": 7.2, "at 18° from c": 8.3}, "hole_density_of_states_mass_mₑ": 8.8, "effective_density_of_valence_states_at_300_K_per_cm3": 6.5e+20, "distance_to_the_next_valence_band_of_its_spin_eV": 0.09}, "structure": {"cell": {"a": 5.074, "b": 8.605, "c": 5.082, "beta": 110.71}, "sites": [["Li", "2a", 0, 0, 0], ["Li", "2a", 0, 0.3244, 0], ["Li", "2a", 0, 0.6466, 0], ["Li", "2b", 0, 0.1599, 0.5], ["Ni", "2b", 0, 0.4947, 0.5], ["Ru", "2b", 0, 0.8309, 0.5], ["O", "4c", 0.2219, 0.6589, 0.7314], ["O", "4c", 0.2495, 0.8374, 0.2816], ["O", "4c", 0.2419, 0.9841, 0.7426]], "relaxed_in": "r²SCAN+U (U = 2.4 eV on Ni)", "starting_structure": "a calculated one from the Open Quantum Materials Database"}, "ground_state": {"method": "r²SCAN+U", "program": "dft", "energy_above_hull_meV_per_atom": 1, "magnetic_order": "antiferromagnetic"}, "notes_on_the_results": {"notes": ["Electrons: 5.16 mₑ at 9° from the normal to the ab plane, 7.33 along b and 180 at 9° from a, with a harmonic mean of 8.93. Their density-of-states mass, with all bands and valleys, is 13.0 mₑ. At the edge's own wavevector, the next band of its spin lies 0.52 eV higher. Among the states within 0.1 eV of the edge, that vertical distance falls to about 0.45 eV.", "The gap of these bands, 0.88 eV, is well under HSE06's, 2.43, but HSE06 can overstate the gaps of such compounds, so either may be the nearer.", "The magnetic cell is twice as large as the crystal's primitive cell. That folds the bands, so the next band can be the same one, brought from another wavevector.", "The remaining notes are on the crystal's structure and ground state.", "The crystal has moments on Ru, which has no U, and in our tests on such compounds the gap in r²SCAN+U was typically a third of HSE06's.", "The ground state leaves out spin–orbit coupling, which is strong on Ru, and can change or remove the moments, and with them the order and any gap."], "on_the_method": {"known_error": "We have no test on magnets or on bands as narrow as its electrons' and holes', whose masses depend strongly on the functional and the U, and whose real carriers often hop as small polarons."}}, "run_times": {"this_property": ["r²SCAN+U single point with band energies, 5 runs (24 atoms, 196 k-points, spin-polarised): from 22 s (bands at 1 k-point) to 3.2 min (bands at 292 k-points) on 16 vCPUs (Intel Xeon), summing to 8.5 min.", "BoltzTraP2, band interpolation and Boltzmann transport (24 atoms, 8 bands, 330 irreducible k-points): 4 s on 4 vCPUs (Intel Xeon).", "Together these used 2.3 vCPU-hours."]}}